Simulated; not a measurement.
{"formula": "Mn6FeZnN2", "space_group": "P4/mmm", "property": "Bader charges", "method": {"name": "r²SCAN, with Bader's analysis of the density", "program": "our DFT code", "known_error": "In our tests on over 100 crystals, our DFT code's and VASP's mean charges of an element differed by 0.01 e in the median, and by about 0.3 e at most, in perchlorates, where our DFT code's match a calculation with all the electrons."}, "notes": ["Sites are numbered by element in the order of the structure's list, and are given only where an element's atoms differ by 0.05 e or more.", "A Bader charge is not an oxidation state: in a salt it's usually smaller, and in an alloy it also counts how the atoms share the space.", "Our own script averages the atoms' charges, and gives any maximum of the density on a bond between two like atoms of a non-metal or metalloid to those atoms.", "Electrons between the atoms, as in an electride, count as an atom's unless the density has a maximum there.", "The remaining notes are on the crystal's structure and ground state.", "r²SCAN can give a metal moments that are too large, or that the real one lacks, and can choose the wrong order.", "r²SCAN's large moments on Mn made several metals' volumes over 5% too large in our tests.", "r²SCAN puts the magnetic metals Cr, Fe and Co too low in energy beside many of their compounds, so this crystal's energy above the hull may be too high."], "caution": "The crystal's structure or ground state is in some doubt; see the notes after the results.", "structure": {"cell": {"a": 3.957, "c": 7.758}, "sites": [["Mn", "1a", 0, 0, 0], ["Mn", "1d", 0.5, 0.5, 0.5], ["Mn", "4i", 0, 0.5, 0.2571], ["Fe", "1b", 0, 0, 0.5], ["Zn", "1c", 0.5, 0.5, 0], ["N", "2g", 0, 0, 0.2531]], "relaxed_in": "r²SCAN", "starting_structure": "a calculated one, made by putting other elements into a structure from the Materials Project or the Crystallography Open Database and relaxing it with the learned potential PET-OMat"}, "values": {"mean_charges_e": {"Mn": 0.57, "Fe": 0.31, "Zn": -0.48, "N": -1.64}, "charges_of_unlike_sites_e": {"Mn1": 0.71, "Mn2": 0.13, "Mn3": 0.65}, "mean_basin_volumes_Å3": {"Mn": 12.3, "Fe": 12.2, "Zn": 16.8, "N": 9.4}}, "ground_state": {"method": "r²SCAN", "program": "our DFT code", "energy_above_hull_meV_per_atom": 26, "magnetic_order": "antiferromagnetic", "kind_of_order_is_decided_in_this_method": false}, "notes_on_the_results": {"notes": ["The remaining notes are on the crystal's structure and ground state.", "The magnetic order is undecided, since the lowest states are too close to rank with confidence.", "In its magnetic order, a distortion shifts atoms by up to 0.03 Å, which is averaged out in the structure that is given."]}, "run_times": {"this_property": ["Our DFT code, r²SCAN single point with Bader charges (20 atoms, 392 k-points, spin-polarised): 62 s on 16 vCPUs (AMD EPYC)."]}}